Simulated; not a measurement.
{"formula": "LiBa3Ru2O9", "space_group": "Cmcm", "property": "altermagnetism and spin splitting", "method": {"name": "r²SCAN", "program": "dft", "known_error": "Its classing of a given order agreed with a second analysis for all 137 antiferromagnets in our tests, so it is as sure as the calculated order and structure."}, "notes": ["These values belong to the calculated collinear order, which may well not be the real one, and another order would have others.", "The remaining notes are on the crystal's structure and ground state.", "r²SCAN can choose the wrong magnetic order, or give one to a crystal that really has none."], "caution": "The crystal's structure or ground state is in some doubt; see the notes after the results.", "structure": {"cell": {"a": 5.774, "b": 10.067, "c": 14.117}, "sites": [["Li", "4a", 0, 0, 0], ["Ba", "4c", 0, 0.0129, 0.25], ["Ba", "8f", 0, 0.325, 0.5905], ["Ru", "8f", 0, 0.3452, 0.1514], ["O", "4c", 0, 0.4952, 0.25], ["O", "8f", 0, 0.1854, 0.083], ["O", "8g", 0.2212, 0.2692, 0.25], ["O", "16h", 0.2418, 0.4207, 0.0856]], "relaxed_in": "r²SCAN", "starting_structure": "a measured one from the Crystallography Open Database"}, "values": {"is_altermagnet": false, "largest_spin_moment_within_a_sphere_μB": 1.13, "best_other_order_less_best_altermagnet_meV_per_magnetic_atom": -46}, "ground_state": {"method": "r²SCAN", "program": "dft", "energy_above_hull_meV_per_atom": 0, "magnetic_order": "antiferromagnetic", "kind_of_order_is_decided_in_this_method": false}, "notes_on_the_results": {"notes": ["In the calculated order, spins are opposed in all of the Ru–Ru pairs at 2.78 Å. The real crystal's pattern can be another.", "It isn't an altermagnet, since a translation takes one spin's atoms to the other's, which makes the two spins' bands the same at every k-point. Of the orders that were searched, the best altermagnet lies 46 meV per Ru higher. That compares the best order of each sort on the structure and k-points of the search's rougher runs, and so leaves out what each gains by relaxing.", "The remaining notes are on the crystal's structure and ground state.", "The crystal's relaxation began in space group P6_3/mmc with 30 atoms in the primitive cell, and didn't keep that symmetry.", "The magnetic order is undecided, since the states that were compared may fill their orbitals differently.", "Against the structure on which the magnetic orders were first compared, the lowest one's relaxation shifts atoms by up to 0.13 Å.", "Without a U, the gap in r²SCAN of a compound with moments on an open d shell can be several times too narrow.", "The ground state leaves out spin–orbit coupling, which is strong on Ru, and can change or remove the moments, and with them the order and any gap."]}}